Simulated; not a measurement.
{"formula": "Li3Sm2DySe6", "space_group": "C2/m", "property": "band gap", "method": {"name": "HSE06, without phonons or spin–orbit coupling", "program": "our DFT code", "known_error": "In our tests on six semiconductors with 4f electrons in the core, HSE06's gap was narrower than the measured one, mostly an edge of absorption, by 0.35 eV on average and by up to 0.6."}, "notes": ["Real 4f levels can lie within the gap, and absorb light below it.", "Coordinates of k are in the reciprocal axes of the conventional cell.", "The remaining notes are on the crystal's structure and ground state.", "Sm and Dy are calculated as trivalent, with their 4f electrons held in the core, so those moments and levels are left out. Their PAW files are pslibrary's, regenerated with an added f projector that was set by agreement with VASP.", "Sm's empty 4f level may really lie below the conduction band, and narrow the gap."], "values": {"band_gap_eV": 2.24, "gap_type": "indirect", "valence_top_at": "Γ", "conduction_bottom_at": "zone-boundary point k = (0, 1, 0)", "least_direct_gap_eV": 2.81, "least_direct_gap_at": "zone-boundary point k = (0.5, 0.5, −0.5)"}, "structure": {"cell": {"a": 7.125, "b": 12.343, "c": 6.926, "beta": 110.03}, "sites": [["Li", "2a", 0, 0, 0], ["Li", "4g", 0, 0.3355, 0], ["Sm", "4h", 0, 0.1669, 0.5], ["Dy", "2d", 0, 0.5, 0.5], ["Se", "4i", 0.2563, 0, 0.7532], ["Se", "8j", 0.2487, 0.336, 0.7543]], "relaxed_in": "r²SCAN", "starting_structure": "a calculated one from the Alexandria database"}, "ground_state": {"method": "r²SCAN", "program": "our DFT code", "energy_above_hull_meV_per_atom": 1, "band_gap_eV": 1.85, "magnetic_order_without_4f_moments": "none"}, "run_times": {"this_property": ["Our DFT code, HSE06 single point with band energies (12 atoms, 36 k-points, bands at 3 k-points): 2.1 min on 16 vCPUs (Intel Xeon)."]}}